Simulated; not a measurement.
{"formula": "Sr2FeO3Cl", "space_group": "P4/nmm", "property": "relaxed structure and formation energy", "method": {"name": "r²SCAN+U (U = 2.5 eV on Fe)", "program": "dft", "known_error": "On oxides and halides with a U in our tests, it missed measured formation enthalpies by 0.03 eV per atom and volumes by 1% on average. Its competing phases and elements may have used any of our builds. Put on one zero, their energies agreed within 0.13 meV per atom in nine of ten, but about one magnetic run in fifty ended in another state."}, "notes": ["A learned potential took the relaxation's first steps, and DFT finished it. No distortion of lower symmetry was looked for, except any that an order of spins or orbitals brings, so the crystal may be unstable against one.", "The hull is built from a list of measured and predicted phases of these elements, in the same method. Most of those were relaxed by a learned potential and then loosely by DFT, which in a few left the potential's cell as it was.", "The energies of the metals with a U, and of O₂, F₂ and Cl₂, each have a shift that is fitted to measured formation enthalpies.", "A label such as Sr1 counts that element's sites, in the structure's order.", "The formation energy is relative to fcc Sr (ferromagnetic in r²SCAN, unlike the real metal; the moments lower that metal by about 8 meV per Sr atom), Fe's fitted energy, O₂'s fitted energy and Cl₂'s fitted energy.", "Our list of phases has no other structure of this formula, so none was compared.", "Its gap is called direct or indirect in the zone of the magnetic cell, which is twice as large as the crystal's primitive cell and folds its bands.", "In our tests on oxides, the gap in r²SCAN with a U missed measured ones by 0.5 eV on average, and was about as often too wide as too narrow.", "r²SCAN+U can choose the wrong magnetic order, or give one to a crystal that really has none."], "values": {"formation_energy_eV_per_atom": -2.653, "energy_above_hull_meV_per_atom": 0, "band_gap_eV": 2.85, "gap_is_direct": false, "least_direct_gap_eV": 2.88, "density_g_per_cm3": 4.7, "volume_Å3_per_atom": 15.86, "magnetic_order": "antiferromagnetic", "kind_of_order_is_decided_in_this_method": true, "net_moment_μB_per_formula_unit": 0.0, "dimensions_of_bonding": 3, "is_polar": false, "nearest_neighbours_Å": {"Fe–O": 1.9, "Sr–O": 2.45, "Sr–Cl": 3.01}, "neighbours": {"Sr1": "9 O (1 at 2.45, 4 at 2.75 and 4 at 2.80 Å)", "Sr2": "4 O at 2.55 Å and 5 Cl (4 at 3.01 and 1 at 3.36 Å)", "Fe": "5 O (1 at 1.90 and 4 at 1.99 Å) and 1 Cl at 3.12 Å", "O1": "1 Fe at 1.90 Å and 5 Sr (1 at 2.45 and 4 at 2.80 Å)", "O2": "2 Fe at 1.99 Å (161° apart) and 4 Sr (2 at 2.55 and 2 at 2.75 Å)", "Cl": "5 Sr (4 at 3.01 and 1 at 3.36 Å) and 1 Fe at 3.12 Å"}, "shortest_distances_of_other_pairs_Å": {"Sr–Fe": 3.2, "Sr–Sr": 3.55, "Fe–Fe": 3.93}, "lowest_mixture_of_other_formulas": [{"formula": "Sr3Fe2O5Cl2", "space_group": "I4/mmm", "share_of_atoms": 0.857, "formation_energy_eV_per_atom": -2.555, "structure_is_from": "the Materials Project"}, {"formula": "SrO", "space_group": "Fm-3m", "share_of_atoms": 0.143, "formation_energy_eV_per_atom": -3.05, "structure_is_from": "the Materials Project"}], "energy_above_that_mixture_meV_per_atom": -28}, "measured": ["Measured at an unlisted temperature: a = 3.924 Å and c = 14.298 Å (Hector et al., Journal of Materials Chemistry 11, 527, 2001; COD 7221294). The relaxed volume is 0.9% larger. In the measured cell, the relaxed fractional coordinates put every atom within 0.03 Å of its measured place.", "The measured magnetic order is antiferromagnetic, with k = (1/2, 1/2, 0), at 4 K, by neutron diffraction, on a powder (May et al., Physical Review Materials, 2025).", "The measured ordered moment of its Fe atoms is 3.93 μB, at 4 K, by neutron diffraction, on a powder (May et al., Physical Review Materials, 2025).", "The measured Néel temperature is about 311 K, by Mössbauer spectroscopy, on a powder (May et al., Physical Review Materials, 2025).", "The measured direction of the moments is in the basal plane, at 4 K, by neutron diffraction, on a powder (May et al., Physical Review Materials, 2025).", "A real order can be non-collinear, or repeat over a longer distance than any of the few arrangements that are calculated.", "An ordered moment that is measured by neutrons includes the orbital part, and in an antiferromagnet is lowered by zero-point fluctuations of the spins, while a calculated one is the spin within a sphere.", "Measured: volume 15.72 Å³/atom (diffraction)."], "structure": {"origin_choice": 2, "cell": {"a": 3.931, "c": 14.375}, "sites": [["Sr", "2c", 0.25, 0.25, 0.0958], ["Sr", "2c", 0.25, 0.25, 0.343], ["Fe", "2c", 0.25, 0.25, 0.7937], ["O", "2c", 0.25, 0.25, 0.9256], ["O", "4f", 0.75, 0.25, 0.2297], ["Cl", "2c", 0.25, 0.25, 0.5764]], "relaxed_in": "r²SCAN+U (U = 2.5 eV on Fe)", "before_relaxation": {"source": "a measured one from the Crystallography Open Database", "space_group": "P4/nmm", "origin_choice": 2, "cell": {"a": 3.924, "c": 14.298}, "sites": [["Sr", "2c", 0.25, 0.25, 0.0964], ["Sr", "2c", 0.25, 0.25, 0.3451], ["Fe", "2c", 0.25, 0.25, 0.7925], ["O", "2c", 0.25, 0.25, 0.9247], ["O", "4f", 0.75, 0.25, 0.2312], ["Cl", "2c", 0.25, 0.25, 0.5748]]}}, "notes_on_the_results": {"notes": ["Through its 9 O, Sr1 shares faces with 5 Sr and 4 Fe, edges with 4 Sr, and corners with 8 Sr and 1 Fe. Through its 4 O and 5 Cl, Sr2 shares faces with 5 Sr and 4 Fe, edges with 4 Sr, and corners with 8 Sr and 1 Fe. Through its 5 O and 1 Cl, Fe shares faces with 8 Sr, and corners with 2 Sr and 4 Fe (Fe–O–Fe 161°).", "The relaxed crystal is itself among the listed phases, one from the Materials Project, and the Materials Project or the COD lists a sample in its space group.", "Occupations of the d shells' natural orbitals, out of 1 for each spin, with U = 2.5 eV on Fe: Fe, majority 1.00 × 3, 0.99, 0.98 and minority 0.28, 0.24, 0.14 × 2, 0.11."]}, "run_times": {"relaxation_and_ground_state": ["r²SCAN+U single point, 8 runs (14 atoms, spin-polarised): from 11 s (36 k-points) to 26 s (256 k-points) on 4 vCPUs, summing to 2.3 min.", "r²SCAN+U single point, 5 runs (28 atoms, spin-polarised): from 6 s to 16 s (both of those: 64 k-points, light settings) on 16 vCPUs (AMD EPYC), summing to 59 s.", "r²SCAN+U relaxation, 2 runs (spin-polarised, 6 steps): 12 s (14 atoms, 98 k-points) and 14 s (28 atoms, 18 k-points) on 16 vCPUs (AMD EPYC).", "r²SCAN+U single point (14 atoms, 98 k-points, light settings): 12 s on 4 vCPUs (AMD EPYC).", "r²SCAN+U single point with band energies, 2 runs (28 atoms, 100 k-points, spin-polarised): 22 s (bands at 39 k-points) and 22 s (bands at 12 k-points) on 16 vCPUs (AMD EPYC).", "Together these used 44 vCPU-minutes."]}}